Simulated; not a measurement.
{"formula": "SnTe3O8", "space_group": "Ia-3", "property": "elastic stiffness", "method": {"name": "r²SCAN, from the stresses under strains of about 1% with the atoms relaxed, at 0 K", "program": "dft", "known_error": "In our tests of r²SCAN on semiconductors and insulators without moments, the bulk modulus was typically 6% from the measured one (167 crystals), and the shear modulus 4%, mostly too high (57)."}, "notes": ["The constants are the independent ones, in Voigt's notation.", "The first three moduli are a polycrystal's, as Hill's means of Reuss's and Voigt's bounds, and they give the sound speeds and the Debye temperature. The hydrostatic bulk modulus is a single crystal's, in the limit of zero pressure. The minimum conductivity is Cahill's estimate of what vibrations alone would carry in the same solid fully disordered, at high temperature, and isn't the crystal's.", "An elastically stable crystal can still have unstable vibrations.", "The values leave out spin–orbit coupling.", "The remaining notes are on the crystal's structure and ground state.", "The gap in r²SCAN is typically 20 to 30% too narrow, by our tests."], "structure": {"cell": {"a": 11.256}, "sites": [["Sn", "8a", 0, 0, 0], ["Te", "24d", 0.2024, 0, 0.25], ["O", "16c", 0.1662, 0.1662, 0.1662], ["O", "48e", 0.0674, 0.1391, 0.5966]], "relaxed_in": "r²SCAN", "starting_structure": "a measured one from the Crystallography Open Database"}, "values": {"bulk_modulus_GPa": 32.9, "shear_modulus_GPa": 38.3, "young_modulus_GPa": 82.8, "poisson_ratio": 0.08, "elastically_stable": true, "elastic_constants_GPa": {"C11": 101, "C12": -1.2, "C44": 31.4}, "density_g_per_cm3": 5.86, "hydrostatic_bulk_modulus_GPa": 32.9, "bulk_modulus_bounds_GPa": [32.9, 32.9], "shear_modulus_bounds_GPa": [37.2, 39.3], "universal_anisotropy_index": 0.28, "bulk_over_shear_modulus": 0.86, "young_moduli_along_x_y_z_GPa": [101, 101, 101], "linear_compressibilities_along_x_y_z_per_TPa": [10.1, 10.1, 10.1], "longitudinal_sound_speed_km_per_s": 3.78, "transverse_sound_speed_km_per_s": 2.56, "mean_sound_speed_km_per_s": 2.79, "debye_temperature_K": 338, "minimum_lattice_thermal_conductivity_W_per_m_K": 0.82}, "measured": ["Measured: density 6.04 g/cm³ (cubic, calculated from lattice parameter, X-ray density).", "Measured: density 6.02 g/cm³ (cubic, experimental density)."], "ground_state": {"method": "r²SCAN", "program": "dft", "energy_above_hull_meV_per_atom": 0, "magnetic_order": "none"}, "run_times": {"this_property": ["r²SCAN relaxation in a fixed cell for the elastic constants, 3 runs (48 atoms, 3×3×3 k-mesh): from 10 s (1 step) to 68 s (8 steps) on 16 vCPUs (AMD EPYC), summing to 2.4 min."]}}